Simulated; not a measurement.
{"formula": "KAcPtO3", "space_group": "C2/m", "property": "refractive index and optical absorption", "method": {"name": "r²SCAN by independent particles, moved to HSE06's gap, without excitons, local fields, phonons or spin–orbit coupling", "program": "dft", "known_error": "In our tests on 54 crystals with direct gaps over 1.2 eV, it missed the refractive index measured below the gap by 3% on average, while Abbe numbers were about a quarter too high, and absorption near the edge was often only half the measured."}, "notes": ["If p, d or f levels of Pt form a band edge, spin–orbit coupling mixes them, which can brighten a weak or forbidden transition, though not one that parity forbids, and can shrink the spread between polarisations.", "The onsets share the error of HSE06's gap. We have no test on such crystals, and in our tests on nine compounds of Pd, Pt or Ir without moments, none an oxide, fluoride or chloride, HSE06 missed the measured gap by 0.3 eV on average, either way.", "Coordinates of k are in the reciprocal axes of the conventional cell."], "caution": "Some of these results are doubtful; see the notes after them.", "structure": {"cell": {"a": 13.803, "b": 4.029, "c": 7.683, "beta": 106.8}, "sites": [["K", "4i", 0.138, 0, 0.0649], ["Pt", "4i", 0.4939, 0, 0.7321], ["Ac", "4i", 0.1512, 0, 0.5907], ["O", "4i", 0.0071, 0, 0.3014], ["O", "4i", 0.337, 0, 0.6407], ["O", "4i", 0.3501, 0, 0.2022]], "relaxed_in": "r²SCAN", "starting_structure": "a calculated one from the Alexandria database"}, "values": {"refractive_index_at_long_wavelengths": 2.14, "electronic_permittivity": 4.58, "refractive_index_at_589_nm": 2.22, "refractive_index_at_589_nm_by_polarisation": {"at 6° from c": 2.11, "nearly perpendicular to the bc plane": 2.21, "along b": 2.35}, "birefringence_at_long_wavelengths": 0.188, "birefringence_at_589_nm": 0.239, "abbe_number": null, "onset_of_direct_absorption_at_1_per_μm_eV": 3.48, "onset_above_band_gap_eV": 1.41, "onset_of_direct_absorption_at_10_per_μm_eV": 3.87, "direct_absorption_at_589_nm_per_μm": 0, "efficiency_of_an_ideal_solar_cell_0.5_μm_thick_by_direct_absorption_percent": 1.2}, "ground_state": {"method": "r²SCAN", "program": "dft", "energy_above_hull_meV_per_atom": 28, "magnetic_order": "none"}, "notes_on_the_results": {"notes": ["Every transition is moved up by 1.30 eV, which makes the least direct gap 2.77 eV, as in HSE06. The band gap in HSE06 is 2.07 eV, and without phonons nothing is absorbed between the two.", "The transition across r²SCAN's least direct gap, at the zone-boundary point k = (1, 0, 0), is forbidden or nearly so: its Kane energy 2|p|²/m is under 0.01 eV. The first transition at that point whose mean Kane energy is 1 eV or more lies 1.16 eV higher.", "Direct absorption that is under 1 per μm, but can still matter in a thick piece, begins at the least direct gap of 2.77 eV.", "Some polarisation reaches 1 per μm at 3.47 eV, and at 3.74 eV all of them do, a spread of 0.27 eV. The first polarisation lies along b and the last at 27° from a, 90° apart.", "Up to 10 eV, the mean ε₂, smoothed by 0.1 eV, has peaks of 3.9 at 4.2 eV, 3.6 at 5.2 eV and 6.6 at 7.7 eV.", "The mean index rises by 0.0698 from 656 to 486 nm, for an Abbe number of 17.5, which doesn't count, since with phonons the crystal would absorb some of that light across its indirect gap.", "Sunlight (AM1.5G) offers 13.0 mA/cm² above the band gap of 2.07 eV, of which a film 500 nm thick on a mirror, with no reflection at its front, absorbs 0.8 by direct transitions. With only the radiative loss of a perfect absorber with that gap, a film's efficiency would be 1.2%. With so indirect a gap a real film also absorbs with a phonon's help, as silicon does, and could be far more efficient.", "Spin–orbit coupling, which is left out, widens the band gap by 0.09 eV, but hardly changes the least direct one.", "The remaining notes are on the crystal's structure and ground state.", "In our tests on compounds of Rh, Ir, Pd, Pt or Au with oxygen or a halogen, so narrow a gap in r²SCAN was typically 45 to 65% narrower than HSE06's, which may itself be too wide."]}, "run_times": {"this_property": ["HSE06 single point with band energies (12 atoms, 80 k-points, bands at 5 k-points): 41 s on 32 vCPUs (Intel Xeon).", "r²SCAN single point with independent-particle optics, 2 runs (12 atoms, 160 k-points): 61 s (1 k-point for the optics, 51 empty bands) and 28 min (76 empty bands, k·p interpolation between the k-points) on 4 vCPUs (Intel Xeon).", "Together these used 2.3 vCPU-hours."]}}